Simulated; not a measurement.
{"formula": "Sc4ON3", "space_group": "Pm-3m", "property": "electric field gradients and quadrupole couplings", "method": {"name": "r²SCAN", "program": "dft", "known_error": "In our tests on 74 crystals, 83 quadrupole couplings of various elements lay typically 10% from the measured ones, and within 25% four times in five, though small ones can be far off."}, "notes": ["The gradients are for atoms at rest. Vzz is the tensor's principal value of largest size. A coupling is the size of eQVzz/h, for the isotope's tabulated quadrupole moment Q (Stone, IAEA, INDC(NDS)-0833, 2021). A site's number counts its element's sites in the structure's order."], "caution": "Some of these results are doubtful; see the notes after them.", "values": {"sites": {"Sc1": {"Vzz_1e21_V_per_m2": 0.0}, "Sc2": {"Vzz_1e21_V_per_m2": 5.09, "asymmetry": 0.0, "Vzz_axis": "along ⟨100⟩ (towards a neighbouring O)", "isotope": "45Sc", "quadrupole_coupling_size_MHz": 27.1, "highest_NQR_line_MHz": 5.8}, "O": {"Vzz_1e21_V_per_m2": 0.0}, "N": {"Vzz_1e21_V_per_m2": -0.57, "asymmetry": 0.0, "isotope": "14N", "quadrupole_coupling_size_MHz": 0.283, "highest_NQR_line_MHz": 0.212}}}, "structure": {"cell": {"a": 4.478}, "sites": [["Sc", "1a", 0, 0, 0], ["Sc", "3c", 0, 0.5, 0.5], ["O", "1b", 0.5, 0.5, 0.5], ["N", "3d", 0.5, 0, 0]], "relaxed_in": "r²SCAN", "starting_structure": "a calculated one from the Open Quantum Materials Database"}, "ground_state": {"method": "r²SCAN", "program": "dft", "energy_above_hull_meV_per_atom": 12, "magnetic_order": "none"}, "notes_on_the_results": {"notes": ["At N, a coarser mesh of k-points may change the gradient by up to a quarter, or by 0.04 × 10²¹ V/m² where it is small."]}, "run_times": {"this_property": ["r²SCAN single point with electric field gradients, 2 runs (8 atoms): 7 s (2,048 k-points) and 13 s (4,394 k-points) on 4 vCPUs (AMD EPYC)."]}}